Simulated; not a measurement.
{"formula": "Cu11Sb3", "space_group": "Amm2", "property": "Seebeck coefficient against doping and temperature", "of": {"carriers": "holes"}, "method": {"name": "Boltzmann equation at a constant relaxation time, on HSE06's bands with spin–orbit coupling, as our own script fitted them to its levels and r²SCAN's", "program": "The DFT code and BoltzTraP2 26.3.1", "known_error": "In our tests on five undoped semimetals at 300 K, it had the wrong sign in two, and missed the measured coefficients by 8 to 79 μV/K, while it gave another, Fe₂VAl, a false gap of about 1 eV. In later tests with the DFT code on ScAs and WSi₂, whose bands overlap by over 1 eV, it had the right signs, and missed their small coefficients by up to 7 μV/K. Our only test on a doped crystal whose bands overlap by over 0.1 eV in r²SCAN was Cu₃SbSe₄, which is really a semiconductor, and there it missed measured coefficients by up to 370 μV/K."}, "notes": ["Each mass is that of one parabolic band with as many holes and the same conductivity or Seebeck coefficient. Those are of the holes alone, and count the undoped crystal's own among them. The Seebeck mass is null where no such band was found.", "The values without an axis are for grains of all orientations side by side.", "While one sign of carrier conducts, the coefficient depends on how the relaxation time changes with energy, and not on its length. The second set of values has scattering in proportion to the density of states, which in doped crystals missed measurements by more, nearly always falling short, and sometimes had the wrong sign. Among undoped semimetals it had the measured sign in CoSi, NbP, NbAs, TaAs and ScAs, but on r²SCAN's bands not in Fe₂VAl.", "Doping only moves the Fermi level in the static crystal's bands, which is crude at 10²¹ per cm³. Phonon drag and polarons are left out, and whether the crystal can be so doped or so heated isn't calculated."], "caution": "Some of these results are doubtful; see the notes after them.", "structure": {"cell": {"a": 4.24, "b": 19.103, "c": 4.833}, "sites": [["Cu", "2a", 0, 0, 0], ["Cu", "4d", 0, 0.0738, 0.4439], ["Cu", "4d", 0, 0.2137, 0.4561], ["Cu", "4e", 0.5, 0.0729, 0.1441], ["Cu", "4e", 0.5, 0.1473, 0.594], ["Cu", "4e", 0.5, 0.2206, 0.1479], ["Sb", "2b", 0.5, 0, 0.6304], ["Sb", "4d", 0, 0.1467, 0.955]], "relaxed_in": "r²SCAN", "starting_structure": "a calculated one from the Materials Project"}, "values": {"seebeck_coefficient_microvolt_per_K": null}, "ground_state": {"method": "r²SCAN", "program": "dft", "energy_above_hull_meV_per_atom": 86, "magnetic_order": "none"}, "notes_on_the_results": {"notes": ["The fit to HSE06's levels misses by more than our check allows. The interpolation misses further points by about 29 meV and puts a band edge 74 meV beyond every calculated level, which is more than our check allows. So the figures are only a guide, and aren't counted as this crystal's values.", "The bands are r²SCAN's, corrected by a fit to HSE06's own levels at 63 k-points. Near the edges the fit misses a point that is left out of it by about 30 meV, on average.", "The bands have an overlap of 3.58 eV, against an overlap of 2.73 eV in r²SCAN with spin–orbit coupling. A narrow gap or an overlap can change much with the method, and these results with it. HSE06 was made self-consistent on a thin k-mesh, which can widen a narrow gap by about 0.05 eV.", "Within 0.3 eV of their top, the valence bands have maxima at a point near k = (0.05, 0, 0.33) (4 valleys, in one spin–orbit branch) and at a point near k = (0.05, 0, 0.33) (4 valleys, in one spin–orbit branch, 0.05 eV lower). Here k is in the reciprocal axes of the conventional cell. Valleys with a barrier of under 15 meV between them count as one. Where the coupling parts the spins, a valley that is named for a point may lie beside it.", "BoltzTraP2 interpolated the bands from 813 k-points that symmetry leaves distinct, and misses further points in and around the overlap by about 29 meV.", "If the real crystal has a gap, even HSE06 may leave it too narrow or closed, since the structure was relaxed without one, which can move the bonds that set it.", "The undoped crystal's own electrons and holes change the coefficient by 10 μV/K or more up to 10²¹ per cm³ at 300 K, up to 10²¹ at 600 K and up to 10²¹ at 900 K, and the second set's often at heavier doping and lower temperature too. Those values, of which some even have their sign reversed, hang on the overlap, and on giving electrons and holes the same relaxation time.", "The undoped values hang on the overlap, and the coefficient above all on the assumption that electrons and holes have the same relaxation time.", "The highest power factor is sought among the dopings of 10¹⁷ to 10²¹ per cm³ that give the coefficient the carriers' own sign, and leave the Fermi level within 0.5 eV of the overlap. At 900 K it is still rising at one of those limits. At 300 and 600 K there is no such doping. At 900 K its coefficient is under 100 μV/K in size, so the carriers' own conduction of heat would leave a poor thermoelectric."]}, "run_times": {"this_property": ["r²SCAN+SOC single point with band energies, 22 runs (14 atoms, 270 k-points): from 70 s to 3.1 min (both of those: bands at 54 k-points) on 16 vCPUs, summing to 44 min.", "Gaussian-process model of a hybrid's correction to the bands, 5 runs: 1 to 2 s each on 4 vCPUs (AMD EPYC), summing to 8 s.", "HSE06+SOC single point with band energies, 9 runs (14 atoms, 20 k-points, bands at 6 k-points, light settings): 89 s to 2.8 min each on 32 vCPUs (Intel Xeon), summing to 18 min.", "BoltzTraP2, band interpolation and Boltzmann transport (14 atoms, 88 bands, 813 irreducible k-points): 59 s on 4 vCPUs (AMD EPYC).", "BoltzTraP2, band interpolation and search for valleys (14 atoms, 88 bands, 813 irreducible k-points): 21 s on 4 vCPUs (AMD EPYC).", "Together these used 22 vCPU-hours."]}}